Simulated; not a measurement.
{"formula": "SiO2", "space_group": "I-43m", "property": "surface energy and band edges", "of": {"face": "(1 0 0)", "terminations": ["half a plane of O, with O at 0.92 Å beneath it as cut", "half a plane of O, with Si at 0.92 Å beneath it as cut"]}, "method": {"name": "r²SCAN on a slab, with HSE06 for the band edges that are marked so", "program": "dft", "known_error": "In our tests on ten faces, ionisation energies were on average 0.4 eV off in HSE06 and 0.8 in r²SCAN, and up to 1.1 and 1.7 too low (MgO), and seven faces' affinities 0.3 and 0.4 eV off on average, and up to 0.9 and 1.2; the surface energy is untested."}, "notes": ["The cut parts groups that share a corner in the crystal, and leaves the bridging O on only one of them. Such a face may bond again in a way that wasn't found, and lie much lower.", "The band edges are the crystal's own, and leave out the face's states in the gap, which either side may hold.", "The cut leaves half of one plane on each side, and a face that ends in a whole plane can have very different values.", "The cut breaks 5.2 Si–O (1.61 Å) bonds per nm², for the two new faces together.", "The slab's two sides differ, so its energy and stress are their means, and any pair of numbers is in the order of the terminations.", "The slab is bare and stoichiometric. A learned potential (PET-OMat) chose its cut and starting positions, from which r²SCAN relaxed it, with its middle held. A reconstruction may have been missed.", "The remaining notes are on the crystal's structure and ground state.", "The gap in r²SCAN is typically 20 to 30% too narrow, by our tests."], "caution": "Some of these results are doubtful; see the notes after them.", "structure": {"cell": {"a": 8.774}, "sites": [["Si", "12d", 0.25, 0.5, 0], ["O", "24g", 0.1452, 0.1452, 0.4597]], "relaxed_in": "r²SCAN", "starting_structure": "a calculated one from the Materials Project", "slab": {"atoms": 90, "thickness_A": 21.9, "surface_cell": {"a": 8.77, "b": 8.77, "gamma": 90.0}}}, "values": {"mean_surface_energy_J_per_m2": 1.82, "ionisation_energy_eV": [10.04, 10.62], "electron_affinity_eV": [3.52, 4.1], "ionisation_energy_hse06_eV": [10.96, 11.56], "electron_affinity_hse06_eV": [3.47, 4.08], "filled_surface_states_above_valence_top_eV": 2.72, "empty_surface_states_below_conduction_bottom_eV": 1.91, "mean_tensile_surface_stress_averaged_over_directions_N_per_m": 0.8, "outer_atoms_move_out_from_slab_middle_A": [{"O": -0.18}, {"O": 0.2}]}, "measured": ["Measured on SiO2 (amorphous): electron affinity 0.9 eV (300 K, approximate).", "Measured on SiO2 (amorphous): electron affinity 0.9 eV (298 K).", "Measured on SiO2 (phase not stated): electron affinity 0.9 eV.", "Measured on SiO2 (amorphous): ionisation energy 9.4 eV.", "Measured on SiO2 (amorphous): mean surface energy 0.259 J/m² (296 K, surface enthalpy, dried precipitated silica gel, heat of solution calorimetry).", "Measured on SiO2 (phase not stated): mean surface energy 0.307 J/m² (silica)."], "ground_state": {"method": "r²SCAN", "program": "dft", "energy_above_hull_meV_per_atom": 16, "magnetic_order": "none"}, "notes_on_the_results": {"notes": ["Relaxing moves O atoms by up to 2.8 Å, so the values are of a face that has rearranged, and may no longer end as it was cut.", "The slab has a gap of at most 1.9 eV, because its faces have states of their own or charge passes between them. Moments or a larger reconstruction could widen the gap and lower the energy.", "The face's states suggest that broken Si–O bonds are left dangling, and a face that rebonds can have a far lower energy and other band edges.", "The gap is wider than any in our tests, so the band edges may be off by more than in those.", "The remaining notes are on the crystal's structure and ground state.", "The crystal lies 16 meV per atom above another structure of this formula, a measured one (COD 9005017) in space group P3_221."]}, "run_times": {"this_property": ["The learned potential PET-OMat, first guess at the structure, which DFT may not use (18 atoms): 11 s on 4 vCPUs (AMD EPYC).", "The learned potential PET-OMat, screening and relaxations of candidate slabs, 3 runs (at most 128 atoms): from 3.0 min (1 face) to 11 min (8 faces) on 16 vCPUs (AMD EPYC), summing to 20 min.", "r²SCAN single point, 12 runs: from 17 s (36 atoms, 9 k-points, cell with vacuum) to 12 min (126 atoms, 25 k-points, cell with vacuum) on 16 vCPUs (Intel Xeon), summing to 27 min.", "r²SCAN single point, 5 runs: from 16 s (18 atoms, 54 k-points) to 65 s (18 atoms, 126 k-points) on 4 vCPUs (Intel Xeon), summing to 2.6 min.", "r²SCAN relaxation in a fixed cell, 6 runs (cell with vacuum): from 42 s (36 atoms, 9 k-points, 7 steps) to 4.1 min (126 atoms, 4 k-points, 9 steps) on 16 vCPUs (Intel Xeon), summing to 11 min.", "r²SCAN single point with band energies, 3 runs (9 k-points, cell with vacuum): from 50 s (54 atoms, bands at 13 k-points) to 5.6 min (126 atoms, bands at 14 k-points) on 16 vCPUs (Intel Xeon), summing to 8.3 min.", "r²SCAN single point with band energies (18 atoms, 3×3×3 k-mesh, bands at 1 k-point): 12 s on 4 vCPUs (Intel Xeon).", "HSE06 single point with band energies (18 atoms, 3×3×3 k-mesh, bands at 1 k-point): 19 s on 16 vCPUs (Intel Xeon).", "HSE06 single point, 3 runs (4 k-points, cell with vacuum): from 33 s (36 atoms) to 5.1 min (90 atoms) on 16 vCPUs (Intel Xeon), summing to 7.0 min.", "Together these used 20 vCPU-hours.", "These runs were for 3 cuts of its faces together."]}}